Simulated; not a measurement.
{"formula": "KCd13", "space_group": "Fm-3c", "property": "relaxed structure and formation energy", "method": {"name": "r²SCAN", "program": "dft", "known_error": "On alloys and other crystals with few anions or none in our tests, it missed measured formation enthalpies by 0.05 eV per atom and volumes by 1.5% on average. Its competing phases and elements may have used any of our builds. Put on one zero, their energies agreed within 0.13 meV per atom in nine of ten, but about one magnetic run in fifty ended in another state."}, "notes": ["A learned potential took the relaxation's first steps, and DFT finished it. No distortion of lower symmetry was looked for, except any that an order of spins or orbitals brings, so the crystal may be unstable against one.", "The hull is built from a list of measured and predicted phases of these elements, in the same method. Most of those were relaxed by a learned potential and then loosely by DFT, which in a few left the potential's cell as it was.", "The states at the Fermi level are averaged over about 0.1 eV.", "A label such as Cd1 counts that element's sites, in the structure's order.", "The formation energy is relative to bcc K and hcp Cd.", "Our list of phases has no other structure of this formula, so none was compared."], "values": {"formation_energy_eV_per_atom": -0.087, "energy_above_hull_meV_per_atom": 0, "cohesive_energy_eV_per_atom": 1.14, "band_gap_eV": 0.0, "states_at_fermi_level_per_eV_per_atom": 0.16, "unenhanced_sommerfeld_coefficient_mJ_per_K2_per_mol_of_atoms": 0.38, "density_g_per_cm3": 7.51, "volume_Å3_per_atom": 23.69, "magnetic_order": "none", "dimensions_of_bonding": 3, "is_polar": false, "nearest_neighbours_Å": {"Cd–Cd": 2.87, "K–Cd": 4.01}, "neighbours": {"K": "24 Cd at 4.01 Å", "Cd1": "12 Cd at 3.01 Å [icosahedron]", "Cd2": "10 Cd at 2.87 to 3.35 Å and 2 K at 4.01 Å"}, "lowest_mixture_of_other_formulas": [{"formula": "KCd11", "space_group": "I4_1/amd", "share_of_atoms": 0.857, "formation_energy_eV_per_atom": -0.085, "structure_is_from": "Alexandria"}, {"formula": "Cd", "share_of_atoms": 0.143}], "energy_above_that_mixture_meV_per_atom": -14}, "measured": ["Measured: volume 23.39 Å³/atom (diffraction)."], "structure": {"cell": {"a": 13.845}, "sites": [["K", "8a", 0.25, 0.25, 0.25], ["Cd", "8b", 0, 0, 0], ["Cd", "96i", 0, 0.1209, 0.1804]], "relaxed_in": "r²SCAN", "before_relaxation": {"source": "a calculated one from the Materials Project", "space_group": "Fm-3c", "cell": {"a": 13.866}, "sites": [["K", "8a", 0.25, 0.25, 0.25], ["Cd", "8b", 0, 0, 0], ["Cd", "96i", 0, 0.121, 0.1804]]}}, "notes_on_the_results": {"notes": ["The relaxed crystal is itself among the listed phases, one from the Materials Project, and the Materials Project or the COD lists a sample in its space group.", "No lower state came from starting with parallel spins."]}, "run_times": {"relaxation_and_ground_state": ["r²SCAN single point, 2 runs (28 atoms): 25 s (4×4×4 k-mesh, light settings) and 34 s (16 k-points, spin-polarised) on 4 vCPUs (Intel Xeon).", "r²SCAN single point, 2 runs (28 atoms, 4×4×4 k-mesh, spin-polarised, light settings): 17 to 22 s each on 16 vCPUs (Intel Xeon).", "r²SCAN relaxation, 2 runs (28 atoms): 12 s (4×4×4 k-mesh, 5 steps) and 13 s (5×5×5 k-mesh, 2 steps) on 16 vCPUs.", "r²SCAN single point with band energies (28 atoms, 4×4×4 k-mesh, bands at 32 k-points): 33 s on 16 vCPUs (Intel Xeon).", "Together these used 30 vCPU-minutes."]}}